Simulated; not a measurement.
{"formula": "Ca2AlGe3", "space_group": "Pnma", "property": "orbital make-up of the electronic states", "method": {"name": "r²SCAN, with Löwdin's projections of the states", "program": "our DFT code", "known_error": "In our tests on 61 crystals, our DFT code and VASP agreed within 0.05 eV on a centre and 1 point on a share nine times in ten, but another choice of orbitals often changes a share by 10 to 60% of itself, and typically moves a centre by 0.1 eV, or by 0.3 for an early metal's d and 0.7 for a metal's p."}, "notes": ["Our DFT code projects the states on free atoms' orbitals, made orthogonal by Löwdin's method, and our own script averages over energy, so counts and shares are approximate.", "A shell's centre is the mean energy of the middle 80% of its filled states, over all its element's atoms, and its marks are the means around their 10% and 90% points. Its count includes its share of the bonds, so a formally empty shell has one too.", "Energies are from the Fermi level, and states are counted down to −17 eV. A shell may have gaps between its marks, so its centre is a mean and needn't be a level. Weight in a distant band can pull a mark far out, and the centre too.", "Densities of states are of both spins, and are converged to about 5%, except beside narrow peaks and in dips. Those at the Fermi level are averaged over about 0.1 eV, so beside a steep edge they take in its tail.", "The rest of the states lies in shells that aren't named, such as most elements' outer s, or in no orbital, as between the atoms. Most metals' empty p shells aren't projected on, so their neighbours' counts and shares take in part of that weight.", "The empty d shell of Ca is projected on for the shares, and not for the counts.", "The d shell of Ca is wide enough to take in part of the neighbours' states, so its weight at the Fermi level can be too high."], "structure": {"cell": {"a": 7.037, "b": 4.204, "c": 18.535}, "sites": [["Ca", "4c", 0.1551, 0.25, 0.079], ["Ca", "4c", 0.2084, 0.25, 0.3022], ["Al", "4c", 0.4637, 0.25, 0.9411], ["Ge", "4c", 0.1156, 0.25, 0.6873], ["Ge", "4c", 0.2364, 0.25, 0.4653], ["Ge", "4c", 0.4684, 0.25, 0.6912]], "relaxed_in": "r²SCAN", "starting_structure": "a calculated one from the Alexandria database"}, "values": {"filled_shells": {"Al 3p": {"electrons_per_atom": 2.1, "centre_eV": -4.19, "lower_mark_eV": -9.2, "upper_mark_eV": -1.2}, "Ge 4s": {"electrons_per_atom": 1.5, "centre_eV": -8.36, "lower_mark_eV": -10.9, "upper_mark_eV": -3.4}, "Ge 4p": {"electrons_per_atom": 3.4, "centre_eV": -2.45, "lower_mark_eV": -6.1, "upper_mark_eV": -0.7}}, "states_at_the_fermi_level_per_eV_per_atom": 0.18, "mean_states_per_eV_per_atom_in_ranges_from_the_fermi_level": {"−1.5 to 0 eV": 0.46, "−0.3 to 0 eV": 0.25, "0 to 0.3 eV": 0.15, "0 to 1.5 eV": 0.28}, "shares_at_the_fermi_level_percent": {"Ge 4p": 62, "Ca 3d": 29, "Al 3p": 3, "Ge 4s": 1, "the rest": 5}, "states_at_the_fermi_level_per_eV_per_atom_of_its_element": {"Ca 3d": 0.16, "Al 3p": 0.034, "Ge 4s": 0.003, "Ge 4p": 0.23}}, "ground_state": {"method": "r²SCAN", "program": "our DFT code", "energy_above_hull_meV_per_atom": 21, "magnetic_order": "none"}, "notes_on_the_results": {"notes": ["Within 1.5 eV of the Fermi level the density of states, per eV and atom and averaged over about 0.1 eV, is highest (0.71) at the lower end of that range. Within 1.5 eV of the Fermi level it is lowest (0.14) at +0.30 eV."]}, "run_times": {"this_property": ["Our DFT code, r²SCAN single point with density of states, 2 runs (24 atoms, 135 k-points, 640-point k-mesh for the density of states): 68 s to 3.7 min each on 16 vCPUs.", "Of these, the runs added for the analysis of the shells (methods run: r²SCAN) used 59 vCPU-minutes.", "Of these, the runs added for the analysis of the Fermi level (methods run: r²SCAN) used 18 vCPU-minutes.", "A calculation may also rest on runs that weren't added for it."]}}